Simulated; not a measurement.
{"material": "ZrO2 with Gd on 6.25% of the cation sites and compensating vacancies on 1.56% of the O sites, as a (111) film at -3% biaxial strain", "wanted": "its permittivity, stiffness and piezoelectric constants", "series": ["Fluorite oxides with 2 Gd on cation sites and 1 anion vacancy, in a cell of 32 formula units, as a (111) film at -3% strain: the host changes", "ZrO2 with 2 X on cation sites and 1 anion vacancy, in a cell of 32 formula units, as a (111) film at -3% strain: the element X changes", "ZrO2 with 2 Gd on cation sites and 1 anion vacancy, in a cell of 32 formula units, as a (111) film: the strain changes"], "method": "Plane-wave PAW DFT in our DFT code, at 0 K, in a neutral periodic cell of 32 formula units, Zr30Gd2O63, with a smooth cutoff centred at 570 eV (510 in HSE06). Structures were searched with the learned potential PET-MAD, and relaxed on the forces of r²SCAN+rVV10. The cations are in one fixed quasi-random arrangement. Vacancies and guest anions are on the lowest sites that a search of each stress-free phase found. The search for the tetragonal phase leans against forms in which Hf and Zr lose their eighth bond, so such a form can lie lower. The film is a bulk cell with no surfaces, whose plane is held at this strain from the same composition's stress-free polar phase (positive is tensile). It can stretch and shear out of that plane. The other phases are clamped to that plane, each in the lowest of the orientations that fit it best. One that wasn't found may last in an orientation that fits less well. The 4f shell of Gd is held in the core. Values in r²SCAN, PBEsol and LDA are each relaxed again in that functional, on its own lattice. Gaps are between the last filled and the first empty level on four k-points that include Γ, after a search for lower electronic states, and HSE06's are on the r²SCAN+rVV10 structures. Optical permittivities and Born charges are by perturbation theory, on k-points that our DFT code refines. The ions' harmonic response, the stiffness and the Berry phases are by finite differences on the k-point (¼, ¼, ¼).", "definitions": "Permittivities are relative and at fixed strain, stiffnesses are at fixed field, and piezoelectric constants are the proper ones. All are those of one domain, with no part from moving walls, hopping defects or a change of phase. Axes 1, 2 and 3 are x, y and z, which lie along or near each cell's a, b and c. In the polar phase a is the long axis, and c points along the polarisation as counted from the fluorite structure. The tetragonal phase has a cell like the fluorite's, and its fourfold axis is that of its largest shift, which is usually a. d33f is along the normal of the film, with the plane across it clamped. A mean is a third of the trace. Stiffnesses are the slopes of the stress in the strained state, and C13 is that of σ3. The effective polar frequency is that at which one vibration with all the Born charges' strength would give the ions' part of the permittivity. The shifts are means along axis 3, for a field or a strain along it, and linearity is tested only there. Coordinations are Hoppe's effective ones.", "known_errors": ["Mean errors of r²SCAN+rVV10 against measurements at room temperature, with marks that were set beforehand: monoclinic and polar fluorites' static permittivity, 17% on 4 values (mark 25%); bulk yttria-stabilised zirconia's static permittivity, 21% on 4 values (mark 20%) and 44% on 1 change with doping, which misses; doped tetragonal and cubic films' static permittivity, 41% on 6 values (mark 25%), which misses; yttria-stabilised zirconia's optical permittivity, 9% on 1 value (mark 10%).", "For HfO2 and its alloys alone, the sizes were off by these amounts: static permittivity −31 to +145% (8 values).", "For ZrO2 and its alloys alone, the sizes were off by these amounts: static permittivity −11 to +27% (6 values); optical permittivity +9% (1 value).", "Laboratories differ by up to about half on these permittivities. Stiffnesses, piezoelectric constants, strained films and uncompensated vacancies weren't checked against measurements.", "Against denser k-meshes, in one or two doped cells, the semilocal permittivities, stiffnesses and e33 moved by 0.2% at most, and the shears' e by under 2%, but the one k-point splits tetragonal HfO2's two equal principal values by up to 6%.", "In 16 polar cells VASP, along our DFT code's patterns of shifts, differed on average by 2.9% in the ions' part of ε33, 3.7% in e33 and 0.6% in C33.", "In 3 doped hafnias, the standard deviation between two or three quasi-random arrangements was 0 to 2% in the monoclinic phase's mean static permittivity, 1 to 5% in the polar one's, 18 to 39% in the tetragonal one's and 7 to 43% in e33.", "In 5 doped zirconias, the standard deviation between two or three quasi-random arrangements was 0 to 1% in the monoclinic phase's mean static permittivity, 1 to 10% in the polar one's, 2 to 7% in the tetragonal one's and 3 to 32% in e33."], "doubts": ["Some of these results are doubtful; see the notes after them."], "phases": {"polar orthorhombic (Pca2₁)": {"not_found": "It relaxed to a structure nearer to the tetragonal phase. It ended 0.25 Å rms from the pure tetragonal phase, with 0 atoms over 0.7 Å from its sites, and 18% of the way to the polar phase."}, "tetragonal (P4₂/nmc)": {"orientation": "It has its fourfold axis at about 55° to the film's normal.", "mean_static_permittivity": {"r²SCAN+rVV10": 27.4, "r²SCAN": 24.5, "PBEsol": 26.0, "LDA": 29.5}, "static_permittivity_normal_to_the_film": {"r²SCAN+rVV10": 23.3, "r²SCAN": 21.4, "PBEsol": 21.8, "LDA": 31.5}, "static_permittivity's_principal_values": {"r²SCAN+rVV10": [18.6, 25.4, 38.2], "r²SCAN": [17.6, 23.4, 32.5], "PBEsol": [18.8, 23.8, 35.5], "LDA": [21.4, 32.4, 34.7]}, "mean_optical_permittivity": {"r²SCAN+rVV10": 4.91, "r²SCAN": 4.83, "PBEsol": 5.29, "LDA": 5.49}, "gap_eV": {"r²SCAN+rVV10": 4.48, "r²SCAN": 4.4, "PBEsol": 3.94, "LDA": 3.95, "HSE06": 5.6}, "lattice_constants_A": {"r²SCAN+rVV10": [5.117, 5.256, 5.134], "r²SCAN": [5.136, 5.325, 5.167], "PBEsol": [5.109, 5.278, 5.139], "LDA": [5.056, 5.094, 5.043]}, "share_of_Hf_and_Zr_with_eight_bonds_of_those_that_vacancies_allow": {"r²SCAN+rVV10": 0.19, "r²SCAN": 0.11, "PBEsol": 0.11, "LDA": 0.8}, "what_explains_them_in_r²SCAN+rVV10": {"angles_deg": [84.8, 88.2, 86.5], "volume_per_cation_site_A3": 34.3, "density_g_per_cm3": 6.14, "by_element": {"Gd": {"coordination": 7.6, "bond_A": 2.345, "bader_charge_e": 2.22, "mean_born_charge_e": 4.05, "shift_against_O_pm_per_MV_per_cm": 1.04}, "Zr": {"coordination": 6.4, "bond_A": 2.134, "bader_charge_e": 2.68, "mean_born_charge_e": 5.29, "shift_against_O_pm_per_MV_per_cm": 1.13}, "O": {"coordination": 3.3, "bond_A": 2.144, "bader_charge_e": -1.35, "mean_born_charge_e": -2.65}}, "mean_stress_in_the_plane_GPa": -2.7, "anions'_mean_tetragonal_shift_along_a_b_c_A": [0.01, 0.28, 0.03], "vacancies'_and_guest_anions'_sites": [{"what": "anion vacancy", "bonded_sites": ["Zr", "Zr", "Zr", "Zr"], "nearest_dopant_A": 4.1}], "effective_polar_frequency_per_cm": 279, "ions'_part_of_the_permittivity_33": {"linear": 27.2, "between fields of ±1 MV/cm": 27.3}}}, "monoclinic (P2₁/c)": {"not_found": "It relaxed to a structure nearer to the tetragonal phase. It ended 0.21 Å rms from the pure tetragonal phase, with 0 atoms over 0.7 Å from its sites, and 8% of the way to the monoclinic phase."}}, "changes": {"from": "ZrO2 with Gd on 6.25% of the cation sites and compensating vacancies on 1.56% of the O sites, as a (111) film at 0% biaxial strain", "the tetragonal phase's static permittivity normal to the film, with its fourfold axis at about 55° to the film's normal": {"r²SCAN+rVV10": -16.1, "r²SCAN": -21.8, "PBEsol": -19.4, "LDA": -3.0, "methods_agree_on_the_sign": "yes"}}, "r²SCAN+rVV10_structure_of_the_tetragonal_phase": {"cell_A": [[10.21, 0.637, 0.307], [-0.027, 10.507, 0.307], [-0.027, 0.637, 10.249]], "fractional_positions": {"Gd": "0.0006 0.9955 0.9965; 0.4980 0.2570 0.2506", "Zr": "0.9905 0.9785 0.4900; 0.2499 0.9871 0.2462; 0.2470 0.9984 0.7456; 0.5024 0.0051 0.0093; 0.4949 0.0050 0.5069; 0.7447 0.0113 0.2530; 0.7501 0.0059 0.7536; 0.0134 0.2269 0.2559; 0.0135 0.2530 0.7472; 0.2502 0.2456 0.9961; 0.2585 0.2543 0.5078; 0.5045 0.2657 0.7499; 0.7428 0.2380 0.9809; 0.7568 0.2417 0.4918; 0.0004 0.5009 0.9722; 0.9823 0.4757 0.4702; 0.2255 0.4838 0.2257; 0.2372 0.5005 0.7262; 0.4838 0.4999 0.9873; 0.4817 0.4992 0.4858; 0.7266 0.5070 0.2494; 0.7355 0.5076 0.7484; 0.0198 0.7462 0.2570; 0.0227 0.7595 0.7566; 0.2698 0.7547 0.0164; 0.2729 0.7578 0.5168; 0.5210 0.7679 0.2754; 0.5218 0.7716 0.7733; 0.7691 0.7372 0.0014; 0.7709 0.7356 0.4977", "O": "0.1319 0.1355 0.1219; 0.1201 0.0835 0.3667; 0.1260 0.1506 0.6204; 0.1421 0.1147 0.8672; 0.3758 0.0974 0.1358; 0.3711 0.1453 0.3959; 0.3820 0.1092 0.6437; 0.3959 0.1658 0.8933; 0.6262 0.1445 0.1155; 0.6312 0.1058 0.3824; 0.6293 0.1706 0.6282; 0.6347 0.1106 0.8779; 0.8731 0.1370 0.1267; 0.8759 0.1316 0.3735; 0.8709 0.0783 0.6122; 0.8757 0.1471 0.8567; 0.0894 0.3823 0.1213; 0.1230 0.3332 0.3700; 0.1190 0.4021 0.6134; 0.1247 0.3579 0.8645; 0.3511 0.3565 0.1088; 0.3604 0.4079 0.3686; 0.3709 0.3573 0.6183; 0.3733 0.4148 0.8599; 0.6330 0.4045 0.1185; 0.6226 0.3668 0.3843; 0.6126 0.4244 0.6331; 0.6177 0.3606 0.8730; 0.8751 0.3790 0.3381; 0.8807 0.3283 0.6037; 0.8704 0.3906 0.8828; 0.1176 0.6396 0.1109; 0.1174 0.5826 0.3606; 0.1315 0.6568 0.6202; 0.1330 0.6031 0.8633; 0.3669 0.5926 0.1249; 0.3808 0.6607 0.3802; 0.3795 0.6027 0.6252; 0.3882 0.6654 0.8835; 0.6307 0.6654 0.1425; 0.6272 0.6114 0.3923; 0.6445 0.6763 0.6483; 0.6321 0.6064 0.8901; 0.8594 0.5610 0.1009; 0.8722 0.6343 0.3544; 0.8684 0.5707 0.6022; 0.8820 0.6454 0.8568; 0.1400 0.8808 0.1369; 0.1318 0.8353 0.3837; 0.1314 0.9034 0.6267; 0.1400 0.8518 0.8761; 0.3877 0.8487 0.1337; 0.3825 0.9044 0.3847; 0.3827 0.8578 0.6360; 0.3812 0.9153 0.8850; 0.6262 0.9103 0.1522; 0.6310 0.8609 0.4013; 0.6190 0.9229 0.6517; 0.6301 0.8590 0.9021; 0.8836 0.8308 0.1169; 0.8835 0.8864 0.3585; 0.8922 0.8270 0.6075; 0.8810 0.8875 0.8592"}}, "notes_on_the_results": {"doubts": ["In r²SCAN+rVV10, r²SCAN and PBEsol the tetragonal cell has distorted with the cell's own period, and only 11 to 19% of the Hf and Zr that could have eight bonds keep them. That can halve its permittivity. The other methods are in a less distorted form."]}, "run_times": ["one phase's search with PET-MAD, and its r²SCAN+rVV10 relaxations in our DFT code, 3 runs (95 atoms): 786 to 901 s each on 4 vCPUs (AMD EPYC).", "one phase's search with PET-MAD, and its r²SCAN+rVV10 relaxations in our DFT code, 3 runs (95 atoms): 979 to 1,128 s each on 8 vCPUs (AMD EPYC).", "one phase's r²SCAN+rVV10 relaxations in our DFT code as a clamped film, with starts and steps from PET-MAD, 3 runs (95 atoms): 325 to 1,291 s each on 8 vCPUs (AMD EPYC, AMD EPYC 9755, Intel Xeon).", "r²SCAN+rVV10 relaxations and responses to fields and strains, for 1 phase, in our DFT code (95 atoms): 777 s on 16 vCPUs (AMD EPYC).", "the phases relaxed again in r²SCAN, in our DFT code, with steps from PET-MAD (95 atoms): 924 s on 8 vCPUs (Intel Xeon).", "r²SCAN relaxations and responses to fields and strains, for 1 phase, in our DFT code (95 atoms): 354 s on 16 vCPUs (AMD EPYC).", "the phases relaxed again in PBEsol, in our DFT code, with steps from PET-MAD (95 atoms): 288 s on 8 vCPUs (Intel Xeon).", "PBEsol relaxations and responses to fields and strains, for 1 phase, in our DFT code (95 atoms): 305 s on 16 vCPUs (AMD EPYC).", "the phases relaxed again in LDA, in our DFT code, with steps from PET-MAD (95 atoms): 115 s on 8 vCPUs (AMD EPYC).", "LDA relaxations and responses to fields and strains, for 1 phase, in our DFT code (95 atoms): 238 s on 16 vCPUs (AMD EPYC).", "HSE06 single points in our DFT code, with a search for lower electronic states (95 atoms): 14 s on one H100."]}